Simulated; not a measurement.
{"formula": "Cs2Pb2SeS2", "space_group": "C2/m", "property": "refractive index and optical absorption", "method": {"name": "r²SCAN+rVV10 by independent particles, moved to HSE06's gap, without excitons, local fields, phonons or spin–orbit coupling", "program": "dft", "known_error": "In our tests on 54 crystals with direct gaps over 1.2 eV, it missed the refractive index measured below the gap by 3% on average, while Abbe numbers were about a quarter too high, and absorption near the edge was often only half the measured."}, "notes": ["If p, d or f levels of Pb form a band edge, spin–orbit coupling mixes them, which can brighten a weak or forbidden transition, though not one that parity forbids, and can shrink the spread between polarisations.", "The onsets share the error of HSE06's gap. In our tests on 56 compounds of Tl, Pb or Bi, HSE06 without spin–orbit coupling missed the measured gap by 0.5 eV on average, and was usually too wide.", "The remaining notes are on the crystal's structure and ground state.", "Without spin–orbit coupling, the gap in r²SCAN+rVV10 of a compound of Pb, Bi or Po can be far wider than the real one, as it is in PbTe and Bi₂Te₃.", "With spin–orbit coupling a gap in r²SCAN+rVV10 is usually too narrow, so it needn't be nearer the real one than the gap without."], "caution": "Some of these results are doubtful; see the notes after them.", "structure": {"cell": {"a": 13.824, "b": 4.107, "c": 10.084, "beta": 121.57}, "sites": [["Cs", "4i", 0.443, 0, 0.6654], ["Pb", "4i", 0.231, 0, 0.1272], ["Se", "2a", 0, 0, 0], ["S", "4i", 0.1912, 0, 0.6684]], "relaxed_in": "r²SCAN+rVV10", "starting_structure": "a calculated one from the Alexandria database"}, "values": {"refractive_index_at_long_wavelengths": 2.6, "electronic_permittivity": 6.75, "refractive_index_at_589_nm": 3.04, "refractive_index_at_589_nm_by_polarisation": {"at 10° from c": 2.68, "along b": 2.94, "at 21° from a": 3.48}, "birefringence_at_long_wavelengths": 0.301, "birefringence_at_589_nm": 0.801, "abbe_number": null, "onset_of_direct_absorption_at_1_per_μm_eV": 1.59, "onset_above_band_gap_eV": 0.16, "onset_of_direct_absorption_at_10_per_μm_eV": 2.37, "direct_absorption_at_589_nm_per_μm": 4.0, "efficiency_of_an_ideal_solar_cell_0.5_μm_thick_by_direct_absorption_percent": 26.8}, "ground_state": {"method": "r²SCAN+rVV10", "program": "dft", "energy_above_hull_meV_per_atom": 25, "magnetic_order": "none"}, "notes_on_the_results": {"notes": ["Every transition is moved up by 0.27 eV, which makes the least direct gap 1.48 eV, as in HSE06. The band gap in HSE06 is 1.43 eV, and without phonons nothing is absorbed between the two.", "The transition across r²SCAN+rVV10's least direct gap, at Γ, is weak: its Kane energy 2|p|²/m is 0.50 eV, as a mean over polarisations. That is summed over the 2 transitions within about 0.03 eV of the lowest. The first transition at that point whose mean Kane energy is 1 eV or more lies 0.94 eV higher.", "Some polarisation reaches 1 per μm at 1.51 eV, and at 2.33 eV all of them do, a spread of 0.83 eV. The first polarisation lies at 20° from c and the last at 44° from c, 64° apart.", "Up to 8 eV, the mean ε₂, smoothed by 0.1 eV, has peaks of 8.6 at 3.3 eV, 9.0 at 4.9 eV and 5.2 at 5.7 eV.", "Light of 589 nm lies above the direct gap, so the index there is the real part of a complex one, which we haven't tested and which can change fast with the wavelength. The mean index rises by 0.0781 from 656 to 486 nm, for an Abbe number of 26.2, which doesn't count, since the crystal absorbs at or near those wavelengths.", "The mean indices, the absorption, its onsets and the efficiency are from n and k averaged over the three principal polarisations, whose permittivities are the eigenvalues of the complex tensor. The electronic permittivity is the mean of those eigenvalues in the static limit, and so needn't be the mean index squared. At 589 nm the three polarisations have indices of 2.76, 2.94 and 3.42, and coefficients 4πk/λ of 6.4, 0.71 and 4.8 per μm. The principal polarisations aren't all linear here, so their indices differ from those of linear ones, which give the birefringence. The onsets that are given for single polarisations are for linear ones, which needn't be these. Where the polarisations differ much, a real film or powder can be far from their mean, depending on its grains' size and orientation.", "Sunlight (AM1.5G) offers 31.8 mA/cm² above the band gap of 1.43 eV, of which a film 500 nm thick on a mirror, with no reflection at its front, absorbs 25.9 by direct transitions. With only the radiative loss of a perfect absorber with that gap, a film's efficiency would be 26.8%.", "Spin–orbit coupling, which is left out, narrows the least direct gap by 0.21 eV, and may move the onsets by as much. The absorption at 589 nm could then be much stronger."]}, "run_times": {"this_property": ["HSE06 single point with band energies, 2 runs (7 atoms): 12 s (24 k-points, bands at 1 k-point) and 22 s (81 k-points, bands at 6 k-points) on 16 vCPUs (Intel Xeon).", "HSE06 single point with band energies (7 atoms, 81 k-points, bands at 2 k-points): 66 s on 16 vCPUs (Intel Xeon).", "r²SCAN+rVV10 single point with independent-particle optics (7 atoms, 81 k-points, 80 bands, k·p interpolation between the k-points): 50 s on 4 vCPUs (Intel Xeon).", "r²SCAN+rVV10 single point with independent-particle optics (7 atoms, 81 k-points, 1 k-point for the optics, 13 empty bands): 30 s on 4 vCPUs (Intel Xeon).", "Together these used 32 vCPU-minutes.", "Of these, the runs added for an absorption spectrum (methods run: r²SCAN+rVV10) used 5.3 vCPU-minutes.", "A calculation may also rest on runs that weren't added for it."]}}